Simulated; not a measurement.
{"formula": "BaZrO3", "space_group": "Pm-3m", "property": "Seebeck coefficient against doping and temperature", "of": {"carriers": "holes"}, "method": {"name": "Boltzmann equation at a constant relaxation time, on HSE06's bands with spin–orbit coupling, as our own script fitted them to its levels and r²SCAN's", "program": "The DFT code and BoltzTraP2 26.3.1", "known_error": "In our only tests with gaps over 1 eV in r²SCAN, on three oxides and TiCoSb, whose gaps reach 2.2 eV, it fell short of all 14 measured coefficients, typically by a third."}, "notes": ["BoltzTraP2 interpolated the bands from 270 k-points that symmetry leaves distinct, and misses further points near the edges by about 1 meV.", "Each mass is that of one parabolic band with as many holes and the same conductivity or Seebeck coefficient.", "While one sign of carrier conducts, the coefficient depends on how the relaxation time changes with energy, and not on its length. The second set of values has scattering in proportion to the density of states, which in doped crystals missed measurements by more, nearly always falling short, and sometimes had the wrong sign.", "Doping only moves the Fermi level in the static crystal's bands, which is crude at 10²¹ per cm³. Phonon drag and polarons are left out, and whether the crystal can be so doped or so heated isn't calculated.", "The remaining notes are on the crystal's structure and ground state.", "The gap in r²SCAN is typically 20 to 30% too narrow, by our tests."], "caution": "Some of these results are doubtful; see the notes after them.", "structure": {"cell": {"a": 4.205}, "sites": [["Ba", "1a", 0, 0, 0], ["Zr", "1b", 0.5, 0.5, 0.5], ["O", "3c", 0, 0.5, 0.5]], "relaxed_in": "r²SCAN", "starting_structure": "a calculated one from the Open Quantum Materials Database"}, "values": {"net_doping_per_cm3": [1e+18, 1e+19, 1e+20, 1e+21], "seebeck_coefficient_microvolt_per_K": {"300 K": [736, 538, 341, 156], "600 K": [811, 613, 415, 219], "900 K": [852, 654, 455, 258]}, "seebeck_coefficient_with_scattering_by_density_of_states_microvolt_per_K": {"300 K": [672, 474, 284, 134], "600 K": [783, 585, 388, 201], "900 K": [828, 629, 431, 236]}, "conductivity_over_relaxation_time_1e18_per_ohm_m_s": {"300 K": [0.015, 0.15, 1.5, 14], "600 K": [0.014, 0.14, 1.4, 14], "900 K": [0.014, 0.14, 1.4, 14]}, "fermi_level_below_the_valence_band_top_eV": {"300 K": [-0.15, -0.09, -0.03, 0.05], "600 K": [-0.36, -0.24, -0.12, 0.01], "900 K": [-0.58, -0.41, -0.23, -0.03]}, "conductivity_mass_in_electron_masses": {"300 K": [1.9, 1.9, 1.9, 2.0], "600 K": [2.0, 2.0, 2.0, 2.0], "900 K": [2.0, 2.0, 2.0, 2.0]}, "seebeck_mass_in_electron_masses": {"300 K": [6.5, 6.5, 6.6, 6.5], "600 K": [5.8, 5.8, 5.8, 5.6], "900 K": [5.3, 5.3, 5.3, 5.2]}, "highest_power_factor_over_relaxation_time_1e10_W_per_m_K2_s": {"300 K": 35, "600 K": 67, "900 K": 92}, "doping_at_that_power_factor_per_cm3": {"300 K": 1e+21, "600 K": 1e+21, "900 K": 1e+21}, "seebeck_coefficient_at_that_power_factor_microvolt_per_K": {"300 K": 156, "600 K": 219, "900 K": 258}, "gap_of_these_bands_eV": 4.66}, "ground_state": {"method": "r²SCAN", "program": "dft", "energy_above_hull_meV_per_atom": 0, "magnetic_order": "none"}, "notes_on_the_results": {"notes": ["The bands are r²SCAN's, corrected by a fit to HSE06's own levels at 66 k-points. Near the edges the fit misses a point that is left out of it by about 2 meV, on average.", "The bands have a gap of 4.66 eV, against a gap of 3.70 eV in r²SCAN with spin–orbit coupling.", "Within 0.3 eV of their top, the valence bands have maxima at R (one valley, shared by 2 bands), at R (one valley, 0.02 eV lower) and at Γ (one valley, shared by 2 bands, 0.23 eV lower). Valleys with a barrier of under 15 meV between them count as one.", "The highest power factor is sought among the dopings of 10¹⁷ to 10²¹ per cm³ that give the coefficient the carriers' own sign, and leave the Fermi level within 0.5 eV of the gap. At 300, 600 and 900 K it is still rising at one of those limits.", "The remaining notes are on the crystal's structure and ground state.", "The crystal's relaxation began in space group P4mm with 5 atoms in the primitive cell, and ended within 0.03 Å of the higher symmetry of space group Pm-3m."]}, "run_times": {"this_property": ["r²SCAN+SOC single point with band energies, 4 runs (5 atoms, 128 k-points): from 8 s (bands at 3 k-points) to 19 s (bands at 60 k-points) on 4 vCPUs (AMD EPYC), summing to 57 s.", "r²SCAN+SOC single point with band energies (5 atoms, 128 k-points, bands at 189 k-points): 19 s on 16 vCPUs (AMD EPYC).", "Gaussian-process model of a hybrid's correction to the bands, 3 runs: 2 s each on 4 vCPUs (AMD EPYC), summing to 6 s.", "HSE06+SOC single point with band energies, 2 runs (5 atoms, 5×5×5 k-mesh, light settings): 44 s (bands at 20 k-points) and 53 s (bands at 28 k-points) on 16 vCPUs (AMD EPYC).", "BoltzTraP2, band interpolation and Boltzmann transport (5 atoms, 9 bands, 270 irreducible k-points): 9 s on 4 vCPUs (AMD EPYC).", "BoltzTraP2, band interpolation and search for valleys (5 atoms, 9 bands, 270 irreducible k-points): 5 s on 4 vCPUs (AMD EPYC).", "Together these used 36 vCPU-minutes."]}}